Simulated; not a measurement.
{"formula": "Nb5Te4", "space_group": "I4/m", "property": "Raman spectrum", "method": {"name": "harmonic modes at Γ, from force constants by perturbation theory in r²SCAN", "program": "The DFT code, with our own scripts for the modes and their symmetries", "known_error": "In our tests on 8 metals, half of 23 measured Raman lines were met within 2.1%, but three were 13 to 15% off."}, "notes": ["Only a few kinds of bond are examined in naming a mode's motion, so it may also stretch others.", "The lines' areas aren't calculated.", "The k-points can move a metal's low modes far: in our tests a denser mesh raised one by half in one metal, and made a large imaginary one real in another.", "Wavevectors q are in the reciprocal axes of the conventional cell.", "The values leave out spin–orbit coupling.", "The remaining notes are on the crystal's structure and ground state.", "A real form can lie above another if it is made at high pressure or temperature. DFT can also misrank two forms, as r²SCAN puts rutile above anatase, and hcp Co above bcc."], "caution": "Some of these results are doubtful; see the notes after them.", "values": {"lines_allowed_by_symmetry": 10, "strongest_line_cm-1": null, "strongest_line_percent_of_area": null, "strongest_line_efficiency_1e-9_per_cm_per_sr": null, "total_efficiency_1e-9_per_cm_per_sr": null, "lines": [{"frequency_cm-1": 83, "symmetry": "Bg", "kinetic_energy_and_motion": "Te 81%, Nb 19%"}, {"frequency_cm-1": 85, "symmetry": "Ag", "kinetic_energy_and_motion": "Te 54%, Nb 46%"}, {"frequency_cm-1": 107, "symmetry": "Eg", "kinetic_energy_and_motion": "Te 77%, Nb 23%"}, {"frequency_cm-1": 127, "symmetry": "Ag", "kinetic_energy_and_motion": "Te 53%, Nb 47%"}, {"frequency_cm-1": 136, "symmetry": "Bg", "kinetic_energy_and_motion": "Nb 79%, Te 21%"}, {"frequency_cm-1": 163, "symmetry": "Ag", "kinetic_energy_and_motion": "Nb 60%, Te 40%; stretches Nb–Te"}, {"frequency_cm-1": 172, "symmetry": "Bg", "kinetic_energy_and_motion": "Te 73%, Nb 27%"}, {"frequency_cm-1": 191, "symmetry": "Ag", "kinetic_energy_and_motion": "Te 54%, Nb 46%; stretches Nb–Te"}, {"frequency_cm-1": 198, "symmetry": "Eg", "kinetic_energy_and_motion": "Nb 77%, Te 23%; stretches Nb–Te"}, {"frequency_cm-1": 242, "symmetry": "Bg", "kinetic_energy_and_motion": "Nb 74%, Te 26%; stretches Nb–Te"}], "optical_modes_by_where_symmetry_allows_them": {"Raman": "4Ag + 4Bg + 2Eg", "infrared": "2Au + 4Eu", "neither Raman nor infrared": "2Bu"}}, "structure": {"cell": {"a": 10.377, "c": 3.709}, "sites": [["Nb", "2a", 0, 0, 0], ["Nb", "8h", 0.3131, 0.382, 0], ["Te", "8h", 0.0624, 0.2844, 0]], "relaxed_in": "r²SCAN", "starting_structure": "a measured one from the Crystallography Open Database"}, "ground_state": {"method": "r²SCAN", "program": "dft", "energy_above_hull_meV_per_atom": 17, "magnetic_order": "none"}, "notes_on_the_results": {"notes": ["In r²SCAN the crystal has no gap, so any laser would be in resonance.", "Its harmonic spectrum, by frozen waves, has a mode of 55i cm⁻¹ at q = (1/2, 0, 1/2), so the crystal may distort at 0 K, and all of this is for the undistorted structure.", "The remaining notes are on the crystal's structure and ground state.", "The crystal lies 17 meV per atom above another structure of this formula, one from the Materials Project in space group I4/m too, with much the same sites but 8% larger in volume."]}, "run_times": {"this_property": ["r²SCAN DFPT Γ-point phonons with their ground state (9 atoms, 648 k-points): 54 min on 16 vCPUs (AMD EPYC)."]}}